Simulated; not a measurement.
{"step": "AlHF2* → AlHF* + F*", "face": "NiAl(110)", "about": "Part of a network of reactions for the thermal atomic layer deposition of NiAl on itself. The slab was cut from the crystal at rev-vdW-DF2's lattice (a = 2.881 Å), and is 6.2 Å thick, with its lowest 50% of atoms held and Al and Ni outermost. In rev-vdW-DF2 it had the lowest surface energy of 8 endings of 5 low-index faces that aren't polar, each in its smallest cell, at chemical potentials midway between those of the film's equilibria with its two neighbouring solids. In rev-vdW-DF2's tests of this slab with Cl, CO and an adatom, a finer k-mesh than the energies' moved an energy of adsorption by up to 0.02 eV (1.2%), a wider cell (where the site was the same) by 0.01 eV (1.1%), and more held layers by 0.04 eV (2.9%), where the percentages are of those energies' mean size.", "method": "Plane-wave PAW DFT in our DFT code. rev-vdW-DF2 made the structures and vibrations, from starts that learned potentials proposed, and r²SCAN+rVV10, optB88-vdW and RPBE are single points on those structures. optB88-vdW is close kin to rev-vdW-DF2, so their agreement shows little, and RPBE has no dispersion, so it binds large fragments too weakly. A star marks what is adsorbed. Each fragment is alone in its cell on a clean face, where a film that grows is crowded and rough. Energies are electronic, with no zero-point energy unless they say so. The slab is Al32Ni32, with its lowest 32 atoms held, in a cell of 0.94 nm² by 22.5 Å, with a dipole correction. Its k-mesh is 2×2 shifted for structures and 3×3 for energies, which are extrapolated from a Gaussian smearing of 0.2 eV. Each energy had a search for lower electronic states. rev-vdW-DF2's also tested for a magnet, and the other methods have spin only where it found one. Wavenumbers are with the slab held still, so by the reduced mass the stretch of a bond to one of its atoms is too low, by up to about half where that atom is much the lighter. Reactants and products are each at their lowest found, and apart, from runs that aren't among those timed here. Free molecules and solids were relaxed in rev-vdW-DF2 too, in cells and meshes of their own, and each method has one cutoff for them and the slab. Atoms count as bonded within 1.22 times the sum of their covalent radii plus 0.1 Å, and hollows of different stacking aren't told apart.", "search": "The learned potential PET-MAD began 18 scans and 40 guesses with the bonds half made, and refined the lowest, which it also tried at 24 other places. Another learned potential climbed from 32 copies of the lowest tops. DFT tried 4 of the lowest paths, and a lower one may exist. Moves between sites and conformers are taken to be faster than the step. One calculator jumped between all these structures, which is the likely cause of any warning on its trajectory's energy.", "known_errors": ["Against 15 barriers of small molecules on Ru, Rh, Ir and NiAl, derived from measurements (three are those of functionals that match molecular beams, one of them RPBE), the mean absolute error was 0.41 eV (46% of the mean size) in rev-vdW-DF2, 0.50 (55%) in r²SCAN+rVV10, 0.35 (39%) in optB88-vdW and 0.16 (18%) in RPBE. On average rev-vdW-DF2 put the 7 from the gas 0.56 eV (77%) too low, the 5 splittings on the surface 0.29 eV (31%) too low and the 3 recombinations 0.28 eV (22%) too high. In rev-vdW-DF2, 29 differences between them of over 0.2 eV (0.87 on average) were 58% off, and 86% had the right sign. So rev-vdW-DF2 missed our pass mark (0.2 eV and 25%, with differences under 50% off and 85% right in sign). RPBE met it. Trends between faces are barely tested. No measured case had a halogen, a precursor or a large ligand, or was on Mo or a silicide.", "In all 26 whole reactions that were checked against tabulated enthalpies (of metal halides, carbonyls and RuO₄), all four methods put the way from the gaseous precursor to the film too far uphill, by a mean 1.6 to 1.9 eV a molecule (47% to 57% of the mean size). Their spread doesn't show this error, and how it's shared among the steps is unknown.", "A random 162 steps were searched again on PET-MAD alone, about three times as hard and from another seed. In rev-vdW-DF2 its top was over 0.1 eV lower (about 14% of a typical barrier) in 24, and that much higher in 11. Only 10 of the lower ones were converged saddles that lead to the products, and those were at most 0.5 eV lower.", "As a test of the program alone, VASP made r²SCAN+rVV10 single points on the same structures for 1099 steps of smaller fragments without spin. Its barriers differed from our DFT code's by a mean 0.004 eV (0.6% of their mean size), and by at most 0.03."], "outcome": "The top is a saddle that was converged on DFT's forces, with a negative curvature along its mode. DFT relaxations from its two sides gave the structures before and after it. Those could stop at 0.05 eV/Å, so either may be a shelf and no true minimum.", "top_above_the_reactants_eV": {"rev-vdW-DF2": 0.91, "r²SCAN+rVV10": 1.06, "optB88-vdW": 0.9, "RPBE": 0.83, "range": "0.23 eV, 25% of their mean size (0.16 eV without RPBE)"}, "top_above_the_free_molecule_eV": {"rev-vdW-DF2": -0.99, "r²SCAN+rVV10": -1.27, "optB88-vdW": -0.95, "RPBE": -0.49, "range": "0.78 eV, 84% of their mean size (0.32 eV without RPBE)", "signs": "agree"}, "reaction_energy_eV": {"rev-vdW-DF2": 0.88, "r²SCAN+rVV10": 1.0, "optB88-vdW": 0.86, "RPBE": 0.76, "range": "0.24 eV, 27% of their mean size (0.14 eV without RPBE)", "signs": "agree"}, "rates": {"about": "By transition-state theory, at kT/h over the highest in free energy of the top and the two sides, with no tunnelling, diffusion or count of equivalent paths. Where two fragments meet, a constant is per site, and is to be multiplied by both coverages. The adsorbate's atoms vibrate harmonically on a rigid slab, with imaginary modes and those under 50 cm⁻¹ raised to that, which understates the entropy of what is loosely bound.", "°C": [200, 300, 400], "forward": {"rev-vdW-DF2_zero_point_change_to_the_top_eV": -0.04, "rev-vdW-DF2_prefactor_over_the_top_at_300_°C_per_s": "1.7e+13", "log10_rate_constant_per_s": {"rev-vdW-DF2": [3.9, 5.6, 6.7], "r²SCAN+rVV10": [2.3, 4.3, 5.6], "optB88-vdW": [4.0, 5.7, 6.9], "RPBE": [4.8, 6.3, 7.4], "range": [2.5, 2.0, 1.8], "range_without_RPBE": [1.7, 1.4, 1.3]}}, "backward": {"rev-vdW-DF2_zero_point_change_to_the_top_eV": -0.01, "rev-vdW-DF2_prefactor_over_the_top_at_300_°C_per_s": "2.0e+12", "log10_rate_constant_per_s": {"rev-vdW-DF2": [12.0, 12.1, 12.1], "r²SCAN+rVV10": [11.7, 11.8, 11.9], "optB88-vdW": [12.1, 12.1, 12.2], "RPBE": [11.8, 11.9, 11.9], "range": [0.4, 0.3, 0.3], "range_without_RPBE": [0.4, 0.3, 0.3]}}, "from_the_gas": {"about": "Of an ideal gas that is trapped at every collision, and then either leaves or takes this step, on 15 sites a nm².", "collisions_per_site_and_s_at_10_Pa": [9900.0, 9000.0, 8300.0], "log10_chance_per_collision": {"rev-vdW-DF2": [0.0, 0.0, 0.0], "r²SCAN+rVV10": [0.0, 0.0, 0.0], "optB88-vdW": [0.0, 0.0, 0.0], "RPBE": [0.0, -0.2, -0.4], "range": [0.0, 0.2, 0.4], "range_without_RPBE": [0.0, 0.0, 0.0]}}}, "in_rev-vdW-DF2": {"apart": {"AlHF2*": "Al to 2 Al and 2 Ni; F to 1 Al; H to 1 Ni", "AlHF*": "Al to 2 Al and 2 Ni; H to 1 Ni", "F*": "F to 1 Al"}, "along_the_path": {"before": {"eV_against_the_top_on_the_structures_mesh": -0.93, "parting_Al1–F3_Å": 1.8, "bonded": "Al to 2 Al and 2 Ni; F to 1 Al; H to 1 Ni"}, "top": {"eV_against_the_top_on_the_structures_mesh": 0.0, "parting_Al1–F3_Å": 2.65, "bonded": "Al to 2 Al and 2 Ni; F to 1 Al; H to 1 Ni"}, "after": {"eV_against_the_top_on_the_structures_mesh": -0.03, "parting_Al1–F3_Å": 3.44, "bonded": "Al to 2 Al and 2 Ni; F to 1 Al; H to 1 Ni"}}, "at_the_top": {"bonds_to_the_slab_Å": {"Al1–Ni(s)": [2.31, 2.45], "Al1–Al(s)": [2.82, 2.92], "F3–Al(s)": [1.74], "H4–Ni(s)": [1.55]}, "own_bonds_Å": {"Al1–F2": 1.65, "Al1–H4": 1.94}, "bader_charge_e": -0.26, "bader_charges_e": {"Al1": 1.91, "F2": -0.86, "F3": -0.9, "H4": -0.41}, "work_function_eV": {"clean": 4.89, "with_it": 5.64}, "d_band_centre_of_the_bonded_atoms_when_clean_eV": -1.53, "largest_move_of_a_slab_atom_Å": 0.37, "wavenumbers_cm-1": "62i 65 94 102 154 175 238 255 494 701 839 1659", "structure_Å": "Al1 0.00 0.00 1.80; F2 0.23 -0.07 3.44; F3 -0.24 2.63 2.02; H4 -1.07 -1.61 1.61; Al(s) -1.87 0.89 -0.12; Al(s) 1.63 -1.56 -0.06; Ni(s) 0.75 0.79 -0.23; Ni(s) -0.94 -1.46 0.08; Al(s) -0.12 3.15 0.36"}}, "notes": ["No barrier was sought between the gas and its adsorbed state."], "run_times": ["a search for a fragment's poses with the learned potential PET-MAD (68 atoms): 471 s on 16 vCPUs (AMD EPYC).", "a search for a step's saddles with the learned potential PET-MAD (68 atoms): 1,618 s on 16 vCPUs (AMD EPYC).", "rev-vdW-DF2 search for a saddle and its ends in our DFT code, with the learned potential PET-MAD choosing the steps, 2 runs (68 atoms): 300 to 620 s each on 16 vCPUs (AMD EPYC).", "rev-vdW-DF2 relaxation of a slab in our DFT code (64 atoms): 23 s on 16 vCPUs (AMD EPYC).", "rev-vdW-DF2 single point on a slab in our DFT code, with a search for lower electronic states, 3 runs (64 to 68 atoms): 11 to 183 s each on 16 vCPUs (AMD EPYC).", "r²SCAN+rVV10 single point on a slab in our DFT code, with a search for lower electronic states, 2 runs (64 to 68 atoms): 71 to 106 s each on 16 vCPUs (AMD EPYC).", "optB88-vdW single point on a slab in our DFT code, with a search for lower electronic states, 2 runs (64 to 68 atoms): 18 to 37 s each on 16 vCPUs (AMD EPYC).", "RPBE single point on a slab in our DFT code, with a search for lower electronic states, 2 runs (64 to 68 atoms): 17 to 30 s each on 16 vCPUs (AMD EPYC).", "searches for saddles and their ends with a learned potential, and not DFT (68 atoms): 13 s on one shared H100.", "rev-vdW-DF2 force constants of an adsorbate by finite differences in our DFT code (68 atoms): 254 s on 16 vCPUs (AMD EPYC)."]}